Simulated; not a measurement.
{"formula": "Na2CeYTe4", "space_group": "P2/m", "property": "magnetic ground state among collinear orders", "method": {"name": "r²SCAN+rVV10", "program": "dft", "known_error": "On compounds of Ce, Yb and the actinides in our tests, it told rightly whether a magnet has a net moment or is an antiferromagnet in 29 of 41, and gave moments to 30 of 43 that have no magnetic order. Its competing phases and elements may have used any of our builds. Put on one zero, their energies agreed within 0.13 meV per atom in nine of ten, but about one magnetic run in fifty ended in another state."}, "notes": ["The moments are spins alone, and a site's is that within a sphere whose radius is about 0.4 of its atom's shortest bond.", "The values with spin–orbit coupling rest on a further run, with no atom moved and the spins started along c. All the others leave it out. A small change in Ce's spin doesn't show that the coupling matters little.", "r²SCAN leaves the 4f electron of trivalent Ce at the Fermi level, which can make an insulator a metal. A partly filled 4f shell has several states in r²SCAN, and a calculation can end in one that is up to 0.1 eV per atom above the lowest.", "The moment on Ce is the spin alone, without the orbital moment, which opposes the spin and is usually larger."], "caution": "Some of these results are doubtful; see the notes after them.", "structure": {"cell": {"a": 7.775, "b": 4.485, "c": 7.853, "beta": 109.22}, "sites": [["Na", "1a", 0, 0, 0], ["Na", "1e", 0.5, 0.5, 0], ["Ce", "1f", 0, 0.5, 0.5], ["Y", "1g", 0.5, 0, 0.5], ["Te", "2m", 0.2554, 0, 0.7417], ["Te", "2n", 0.2619, 0.5, 0.2626]], "relaxed_in": "r²SCAN+rVV10", "starting_structure": "a calculated one from the Alexandria database"}, "values": {"magnetic_order": "antiferromagnetic", "kind_of_order_is_decided_in_this_method": false, "net_moment_μB_per_formula_unit": 0.0, "site_moments_μB": {"Ce": [1.04, -1.04]}, "with_spin_orbit": {"sizes_of_spin_moments_μB": {"Ce": 1.03}}, "without_it_on_the_same_k_points": {"sizes_of_spin_moments_μB": {"Ce": 1.04}}, "list_of_orders": [{"order": "the ground state's order (spins opposed in all of the Ce–Ce pairs at 4.48 Å, none at 7.78 Å and none at 7.85 Å)", "energy_meV_per_magnetic_atom": -0.9}, {"order": "spins opposed in all of the Ce–Ce pairs at 4.48 Å, half at 7.78 Å and none at 7.85 Å", "energy_meV_per_magnetic_atom": -0.9}, {"order": "spins opposed in all of the Ce–Ce pairs at 4.48 Å, none at 7.78 Å and all at 7.85 Å", "energy_meV_per_magnetic_atom": -0.8}, {"order": "spins opposed in all of the Ce–Ce pairs at 4.48 Å, all at 7.78 Å and none at 7.85 Å", "energy_meV_per_magnetic_atom": -0.7}, {"order": "parallel spins", "energy_meV_per_magnetic_atom": 0}]}, "ground_state": {"method": "r²SCAN+rVV10", "program": "dft", "energy_above_hull_meV_per_atom": 4}, "notes_on_the_results": {"notes": ["By their coarse meshes of k-points, the list's energies can be several meV off.", "The lowest orders that were compared lie within 1 meV per magnetic atom of each other, so in this method the crystal would order only below about 10 K, if at all, unless other pairs of spins couple more strongly.", "The magnetic order is undecided, since the lowest states are too close to rank with confidence. One of them has a net moment of 1.0 μB per formula unit, and the values are for another. Spins are opposed in all of the Ce–Ce pairs at 4.48 Å. The spins form alternating (010) layers, 4.5 Å apart.", "This is the lowest state found from 13 collinear starts. The list's distances and energies, per Ce, are from rougher runs with fewer k-points, on the structure relaxed from parallel spins. With the full k-points, and relaxed only where that promised a gain, this state lies 0.8 meV per Ce below parallel spins. Relaxing this order promised next to no gain, so its structure is the one to which the parallel start relaxed. The gap depends on the order: in r²SCAN+rVV10 and on the same k-points, another state, with a net moment of 1.0 μB per formula unit, has a gap that is 0.06 eV narrower. The list leaves out further states, from −0.7 up.", "Beside the open 4f shell of trivalent Ce, the gap in r²SCAN+rVV10 usually opens at the 4f levels, and one of this size was typically a third of HSE06's in our tests."]}}